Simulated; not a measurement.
{"formula": "Tl5Se2I", "space_group": "I4/mcm", "property": "refractive index and optical absorption", "method": {"name": "r²SCAN+rVV10 by independent particles, moved to HSE06's gap, without excitons, local fields, phonons or spin–orbit coupling", "program": "dft", "known_error": "In our tests on 54 crystals with direct gaps over 1.2 eV, it missed the refractive index measured below the gap by 3% on average, while Abbe numbers were about a quarter too high, and absorption near the edge was often only half the measured."}, "notes": ["If p, d or f levels of Tl and I form a band edge, spin–orbit coupling mixes them, which can brighten a weak or forbidden transition, though not one that parity forbids, and can shrink the spread between polarisations.", "The onsets share the error of HSE06's gap. In our tests on ten halides of Tl or Pb, HSE06 without spin–orbit coupling missed the measured gap by 0.3 eV on average, either way.", "In our tests on five halides of Tl or Pb, HSE06's gap with the coupling was 0.4 to 1.0 eV narrower than the measured one.", "The remaining notes are on the crystal's structure and ground state.", "Without spin–orbit coupling, a narrow gap in r²SCAN+rVV10 of a compound of Sb, Te, Hg or Tl can be too wide as well as too narrow.", "With spin–orbit coupling a gap in r²SCAN+rVV10 is usually too narrow, so it needn't be nearer the real one than the gap without."], "caution": "Some of these results are doubtful; see the notes after them.", "structure": {"cell": {"a": 8.671, "c": 13.521}, "sites": [["Tl", "4c", 0, 0, 0], ["Tl", "16l", 0.1436, 0.6436, 0.1399], ["Se", "8h", 0.3385, 0.8385, 0], ["I", "4a", 0, 0, 0.25]], "relaxed_in": "r²SCAN+rVV10", "starting_structure": "a calculated one from the Materials Project"}, "values": {"refractive_index_at_long_wavelengths": 3.36, "electronic_permittivity": 11.3, "refractive_index_at_589_nm": 4.27, "refractive_index_at_589_nm_by_polarisation": {"across c": 4.47, "along c": 3.86}, "birefringence_at_long_wavelengths": 0.066, "birefringence_at_589_nm": 0.607, "abbe_number": null, "onset_of_direct_absorption_at_1_per_μm_eV": 1.18, "onset_above_band_gap_eV": 0.15, "onset_of_direct_absorption_at_10_per_μm_eV": 1.91, "direct_absorption_at_589_nm_per_μm": 15, "efficiency_of_an_ideal_solar_cell_0.5_μm_thick_by_direct_absorption_percent": 27.0}, "ground_state": {"method": "r²SCAN+rVV10", "program": "dft", "energy_above_hull_meV_per_atom": 0, "magnetic_order": "none"}, "notes_on_the_results": {"notes": ["Every transition is moved up by 0.12 eV, which makes the least direct gap 1.03 eV, as in HSE06. That is also its band gap.", "The transition across r²SCAN+rVV10's least direct gap, at Γ, is forbidden or nearly so: its Kane energy 2|p|²/m is under 0.01 eV. The first transition at that point whose mean Kane energy is 1 eV or more lies 0.11 eV higher.", "Some polarisation reaches 1 per μm at 1.14 eV, and at 1.47 eV all of them do, a spread of 0.32 eV. By axis, it is first reached at 1.47 eV across c and 1.14 eV along c.", "Up to 8 eV, the mean ε₂, smoothed by 0.1 eV, has a peak of 17 at 2.9 eV.", "Light of 589 nm lies above the direct gap, so the index there is the real part of a complex one, which we haven't tested and which can change fast with the wavelength. The mean index rises by 0.0244 from 656 to 486 nm, for an Abbe number of 134.4, which doesn't count, since the crystal absorbs at or near those wavelengths.", "Sunlight (AM1.5G) offers 46.6 mA/cm² above the band gap of 1.03 eV, of which a film 500 nm thick on a mirror, with no reflection at its front, absorbs 40.0. With only the radiative loss of a perfect absorber with that gap, a film's efficiency would be 27.0%.", "Spin–orbit coupling, which is left out, narrows the least direct gap by 0.18 eV, and may move the onsets by as much."]}, "run_times": {"this_property": ["HSE06 single point with band energies (16 atoms, 3×3×3 k-mesh, bands at 2 k-points): 41 s on 16 vCPUs (AMD EPYC).", "r²SCAN+rVV10 single point with independent-particle optics, 2 runs (16 atoms, 75 k-points): 54 s (1 k-point for the optics, 26 empty bands) and 12 min (88 empty bands, k·p interpolation between the k-points) on 4 vCPUs (AMD EPYC).", "Together these used 62 vCPU-minutes."]}}